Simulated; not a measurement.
{"formula": "RbLiSnTe2", "space_group": "C2/m", "property": "electric field gradients and quadrupole couplings", "method": {"name": "r²SCAN+rVV10", "program": "dft", "known_error": "In our tests on 74 crystals, 83 quadrupole couplings of various elements lay typically 10% from the measured ones, and within 25% four times in five, though small ones can be far off."}, "notes": ["The gradients are for atoms at rest. Vzz is the tensor's principal value of largest size. A coupling is the size of eQVzz/h, for the isotope's tabulated quadrupole moment Q (Stone, IAEA, INDC(NDS)-0833, 2021). A site's number counts its element's sites in the structure's order.", "Spin–orbit coupling is left out, which can move the gradients at and beside Sn and Te. In our tests it moved some heavy elements' by next to nothing, and Bi's in Bi₂Se₃ by over half.", "The remaining notes are on the crystal's structure and ground state.", "Without spin–orbit coupling, a narrow gap in r²SCAN+rVV10 of a compound of Sb, Te, Hg or Tl can be too wide as well as too narrow.", "With spin–orbit coupling a gap in r²SCAN+rVV10 is usually too narrow, so it needn't be nearer the real one than the gap without."], "caution": "The crystal's structure or ground state is in some doubt; see the notes after the results.", "values": {"sites": {"Rb": {"Vzz_1e21_V_per_m2": -1.91, "asymmetry": 0.55, "isotope": "87Rb", "quadrupole_coupling_size_MHz": 6.18, "highest_NQR_line_MHz": 3.24}, "Li": {"Vzz_1e21_V_per_m2": 0.034, "asymmetry": 0.19, "Vzz_axis": "at 79° to its shortest bond (to Te)", "isotope": "7Li", "quadrupole_coupling_size_MHz": 0.033, "highest_NQR_line_MHz": 0.016}, "Sn": {"Vzz_1e21_V_per_m2": -8.22, "asymmetry": 0.54}, "Te1": {"Vzz_1e21_V_per_m2": -33.5, "asymmetry": 0.46}, "Te2": {"Vzz_1e21_V_per_m2": 28.9, "asymmetry": 0.09}}}, "structure": {"cell": {"a": 15.487, "b": 4.401, "c": 10.81, "beta": 112.07}, "sites": [["Rb", "4i", 0.1046, 0, 0.2173], ["Li", "4i", 0.2019, 0, 0.8939], ["Sn", "4i", 0.4347, 0, 0.349], ["Te", "4i", 0.1797, 0, 0.6162], ["Te", "4i", 0.3878, 0, 1.0605]], "relaxed_in": "r²SCAN+rVV10", "starting_structure": "a calculated one from the Alexandria database"}, "ground_state": {"method": "r²SCAN+rVV10", "program": "dft", "energy_above_hull_meV_per_atom": 27, "magnetic_order": "none"}, "notes_on_the_results": {"notes": ["The remaining notes are on the crystal's structure and ground state.", "The crystal's relaxation moved far from the starting structure.", "The crystal's strongest bonds, judged by their lengths, formed layers before its relaxation, and now form a three-dimensional network."]}, "run_times": {"this_property": ["r²SCAN+rVV10 single point with electric field gradients (10 atoms, 120 k-points): 8 s on 16 vCPUs (AMD EPYC)."]}}